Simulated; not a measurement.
{"formula": "Fr2KCrF6", "space_group": "Fm-3m", "property": "relaxed structure and formation energy", "method": {"name": "r²SCAN+U (U = 1 eV on Cr)", "program": "dft", "known_error": "On oxides and halides with a U in our tests, it missed measured formation enthalpies by 0.03 eV per atom and volumes by 1% on average."}, "notes": ["DFT took every step of the relaxation. No distortion of lower symmetry was looked for, except any that an order of spins or orbitals brings, so the crystal may be unstable against one.", "The values with spin–orbit coupling rest on a further run, with no atom moved and the spins started along c. All the others leave it out.", "The hull is built from a list of measured and predicted phases of these elements, in the same method. Most of those were relaxed by a learned potential and then loosely by DFT, which in a few left the potential's cell as it was.", "The energies of the metals with a U, and of O₂, F₂ and Cl₂, each have a shift that is fitted to measured formation enthalpies.", "In our tests on fluorides of Cr and Co, the method favoured the metal's higher valence by about 0.2 eV per metal atom, which bears on the energy above the hull.", "The formation energy is relative to bcc Fr (a calculated form, as the solid has never been made), bcc K, Cr's fitted energy and F₂'s fitted energy.", "Our list of phases has no other structure of this formula, so none was compared.", "Nearly all the compounds of Fr from which the hull is built are copies of like elements' compounds, so a missing competing phase is likelier than usual.", "Francium has no stable isotope, so this crystal is radioactive.", "In our tests on five chlorides and bromides, the gap in r²SCAN with a U was up to 1.5 eV too narrow. We have tested no fluoride, whose gap may be several eV too narrow.", "r²SCAN+U can choose the wrong magnetic order, or give one to a crystal that really has none."], "caution": "Some of these results are doubtful; see the notes after them.", "values": {"formation_energy_eV_per_atom": -3.116, "energy_above_hull_meV_per_atom": 0, "band_gap_eV": 4.16, "gap_is_direct": false, "least_direct_gap_eV": 4.18, "density_g_per_cm3": 5.74, "volume_Å3_per_atom": 18.83, "magnetic_order": "ferromagnetic", "kind_of_order_is_decided_in_this_method": false, "net_moment_μB_per_formula_unit": 3.0, "formation_energy_with_spin_orbit_eV_per_atom": -3.116, "band_gap_with_spin_orbit_eV": 4.13, "dimensions_of_bonding": 3, "is_polar": false, "nearest_neighbours_Å": {"Cr–F": 1.93, "K–F": 2.62, "Fr–F": 3.24}, "neighbours": {"Fr": "12 F at 3.24 Å [distorted FrF₁₂ cuboctahedron]", "K": "6 F at 2.62 Å [KF₆ octahedron]", "Cr": "6 F at 1.93 Å [CrF₆ octahedron]", "F": "1 Cr at 1.93 Å, 1 K at 2.62 Å and 4 Fr at 3.24 Å"}, "shortest_distances_of_other_pairs_Å": {"Fr–K": 3.94, "Fr–Cr": 3.94}, "lowest_mixture_of_other_formulas": [{"formula": "Fr3CrF6", "space_group": "P2_1/c", "share_of_atoms": 0.667, "formation_energy_eV_per_atom": -3.045, "structure_is_by_analogy": true}, {"formula": "K3CrF6", "space_group": "P2_1/c", "share_of_atoms": 0.333, "formation_energy_eV_per_atom": -3.123, "structure_is_by_analogy": true}], "energy_above_that_mixture_meV_per_atom": -45}, "structure": {"cell": {"a": 9.098}, "sites": [["Fr", "8c", 0.25, 0.25, 0.25], ["K", "4a", 0, 0, 0], ["Cr", "4b", 0.5, 0.5, 0.5], ["F", "24e", 0.2881, 0, 0]], "relaxed_in": "r²SCAN+U (U = 1 eV on Cr)", "before_relaxation": {"source": "a guess, made by putting other elements into another crystal's structure, with its cell estimated from like compounds, by learned potentials and a fit to DFT's volumes", "space_group": "Fm-3m", "cell": {"a": 9.113}, "sites": [["Fr", "8c", 0.25, 0.25, 0.25], ["K", "4a", 0, 0, 0], ["Cr", "4b", 0.5, 0.5, 0.5], ["F", "24e", 0.2858, 0, 0]]}}, "notes_on_the_results": {"notes": ["Another state ties with parallel spins, which are shown by convention.", "The lowest orders that were compared lie within 1 meV per magnetic atom of each other, so in this method the crystal would order only below about 10 K, if at all, unless other pairs of spins couple more strongly.", "The relaxed crystal is itself among the listed phases, one built by analogy with a form of Cs₂KCrF₆.", "The magnetic order is undecided, since the lowest states are too close to rank with confidence.", "Occupations of the d shells' natural orbitals, out of 1 for each spin, with U = 1 eV on Cr: Cr, majority 0.98 × 3, 0.24 × 2 and minority 0.19 × 2, 0.09 × 3.", "The band gap is indirect, from Γ to X. Both edges of the gap belong to the majority spin. The least direct gap within one spin lies at X."]}, "run_times": {"relaxation_and_ground_state": ["r²SCAN+U single point, 7 runs: from 3 s (10 atoms, 3×3×3 k-mesh, light settings) to 23 s (20 atoms, 32 k-points, spin-polarised, light settings) on 4 vCPUs, summing to 93 s.", "r²SCAN+U single point (20 atoms, 108 k-points, spin-polarised): 53 s on 16 vCPUs (Intel Xeon).", "r²SCAN+U relaxation (10 atoms, 4×4×4 k-mesh, spin-polarised, 5 steps): 45 s on 4 vCPUs (Intel Xeon).", "r²SCAN+U single point with band energies, 4 runs (10 atoms, spin-polarised): from 10 s (3×3×3 k-mesh, bands at 15 k-points) to 19 s (6×6×6 k-mesh, bands at 33 k-points) on 4 vCPUs (AMD EPYC), summing to 57 s.", "r²SCAN+U+SOC single point with band energies (10 atoms, 3×3×3 k-mesh, bands at 15 k-points): 53 s on 4 vCPUs (AMD EPYC).", "Together these used 31 vCPU-minutes."]}}